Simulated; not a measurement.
{"formula": "BaV2O6·H2O", "space_group": "P2_12_12_1", "property": "each d shell's own U and V, and the gap and moments with them", "method": {"name": "linear response for U and V, starting from the crystal as relaxed in r²SCAN", "program": "dft", "settings": {"element": "V"}, "run_in": "PBEsol+U+V", "as_run": ["The DFT code calculated U and V by linear response in PBEsol, without spin and with no atom moved, and repeated that until they were self-consistent."], "by_quantity": ["band gap: PBEsol with its own U and V"], "in_general": "U, the repulsion within a d shell, and V, that with the ligands' p shells, come from their occupations' response to shifted levels, self-consistently in PBEsol, on the ground state's structure and magnetic order. A U belongs to its functional and orbitals, here the 2+ ions'. Gaps missed measured ones by 0.7 eV on average. A 3d oxide's valence top can be falsely O p, as in LiCoO₂. The DFT code calculates the states, their responses and each U and V. Our own scripts take means, gaps and orbitals' shares from its outputs, and the middle of any V that it gives only as a range.", "caveats": ["U and V are calculated, but the orbitals on which they act were chosen here partly for giving gaps nearer to some measured ones, perhaps including this crystal's."]}, "notes": ["The DFT code calculated U and V by linear response in PBEsol, without spin and with no atom moved, and repeated that until they were self-consistent."], "structure": {"cell": {"a": 7.39, "b": 8.996, "c": 9.797}, "sites": [["Ba", "4a", 0.237, 0.1051, 0.4737], ["V", "4a", 0.0308, 0.7708, 0.6769], ["V", "4a", 0.2215, 0.4971, 0.4918], ["O", "4a", 0.0075, 0.2373, 0.6607], ["O", "4a", 0.0558, 0.5956, 0.5911], ["O", "4a", 0.1023, 0.3818, 0.3954], ["O", "4a", 0.1051, 0.8598, 0.3353], ["O", "4a", 0.1419, 0.6041, 0.0848], ["O", "4a", 0.1573, 0.3734, 0.8896], ["O", "4a", 0.2139, 0.8733, 0.6705], ["H", "4a", 0.0156, 0.8719, 0.2628], ["H", "4a", 0.152, 0.7599, 0.3258]], "relaxed_in": "r²SCAN", "starting_structure": "one from the Crystallography Open Database (Avtamonova et al., Izvestiya Akademii Nauk SSSR, Neorganicheskie Materialy, 1988), to which we added H by geometry"}, "values": {"mean_U_by_linear_response_in_eV": 6.33, "mean_V_to_the_ligands_by_linear_response_in_eV": 1.57, "band_gap_by_PBEsol+U+V_in_eV": 4.31, "largest_moment_of_an_atom_by_PBEsol+U+V_in_μB": 0, "d_share_of_the_valence-band_top_by_PBEsol+U+V_in_%": 1}, "notes_on_the_results": {"notes": ["U: V1 6.32 and V2 6.34 eV. V: V–O 1.56 to 1.61 eV at 1.64 Å and 1.48 to 1.51 eV at 1.80 Å, with 1.48 to 1.74 eV at lengths between.", "Raising the d levels of one V atom drives electrons out of its shell at 0.454 per eV with the potential held, and at 0.122 once the other electrons have responded. U is roughly the difference of those two rates' reciprocals.", "Occupations of the natural d orbitals, out of 1: V1, 3.14 electrons, 0.38, 0.35, 0.30, 0.28, 0.26 of each spin; V2, 3.13 electrons, 0.38, 0.34, 0.30, 0.28, 0.26 of each spin.", "Band gap: U and V give 4.31 eV, the same U alone gives 3.55 eV, and plain PBEsol gives 3.17 eV.", "Within 0.3 eV of the k-mesh's band edges, the valence band is 98% O p, and the conduction band 75% V d and 19% O p. Here d is counted on the 2+ ions' orbitals."]}, "run_times": {"this_calculation": ["PBEsol+U+V self-consistent Hubbard parameters by DFPT with ground states and bands (48 atoms, 4 k-points, 4-point q-mesh): 14 min on 32 vCPUs (AMD EPYC)."]}}